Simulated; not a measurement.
{"formula": "RbAg2Be2F7", "space_group": "R32", "property": "relaxed structure and formation energy", "method": {"name": "r²SCAN", "program": "dft", "known_error": "On oxides and halides in our tests, it missed measured formation enthalpies by 0.07 eV per atom and volumes by 1% on average. Its competing phases and elements may have used any of our builds. Put on one zero, their energies agreed within 0.13 meV per atom in nine of ten, but about one magnetic run in fifty ended in another state."}, "notes": ["The hull is built from a list of measured and predicted phases of these elements, in the same method. Most of those were relaxed by a learned potential and then loosely by DFT, which in a few left the potential's cell as it was.", "In our tests the cohesive energies of 22 transition metals missed by 0.4 eV per atom on average, and a compound carries its elements' errors in proportion.", "A label such as F1 counts that element's sites, in the structure's order.", "The formation energy is relative to bcc Rb, fcc Ag, hcp Be and F₂ molecules.", "Our list of phases has no other structure of this formula, so none was compared.", "r²SCAN puts Cu's and Ag's filled d levels too high, so such a compound's gap is typically 1 to 2 eV too narrow, and can close."], "values": {"formation_energy_eV_per_atom": -2.617, "energy_above_hull_meV_per_atom": 61, "cohesive_energy_eV_per_atom": 4.3, "band_gap_eV": 2.85, "gap_is_direct": false, "least_direct_gap_eV": 2.94, "density_g_per_cm3": 4.22, "volume_Å3_per_atom": 14.82, "magnetic_order": "none", "dimensions_of_bonding": 3, "is_polar": false, "nearest_neighbours_Å": {"Be–F": 1.53, "Ag–F": 2.46, "Rb–F": 2.77}, "neighbours": {"Rb": "6 F at 2.77 Å [distorted RbF₆ trigonal prism]", "Ag": "9 F (3 at 2.46, 3 at 2.77 and 3 at 2.93 Å) and 3 Ag at 2.95 Å", "Be": "4 F (3 at 1.53 and 1 at 1.58 Å) [BeF₄ tetrahedron, angles 102 to 116°]", "F1": "2 Be at 1.58 Å (180° apart) and 6 Ag at 2.93 Å", "F2": "1 Be at 1.53 Å, 2 Ag at 2.46 and 2.77 Å and 1 Rb at 2.77 Å"}, "shortest_distances_of_other_pairs_Å": {"Be–Be": 3.15, "Ag–Be": 3.23, "Rb–Be": 3.8}, "lowest_mixture_of_other_formulas": [{"formula": "Ag2BeF4", "space_group": "Pnma", "share_of_atoms": 0.583, "formation_energy_eV_per_atom": -2.177, "structure_is_by_analogy": true}, {"formula": "RbBeF3", "space_group": "Pnma", "share_of_atoms": 0.417, "formation_energy_eV_per_atom": -3.378, "structure_is_by_analogy": true}], "energy_above_that_mixture_meV_per_atom": 61}, "structure": {"cell": {"a": 5.063, "c": 24.039}, "sites": [["Rb", "3a", 0, 0, 0], ["Ag", "6c", 0, 0, 0.1747], ["Be", "6c", 0, 0, 0.4344], ["F", "3b", 0, 0, 0.5], ["F", "18f", 0.0055, 0.2979, 0.4208]], "relaxed_in": "r²SCAN", "before_relaxation": {"source": "a calculated one from the Alexandria database", "space_group": "R32", "cell": {"a": 5.361, "c": 24.029}, "sites": [["Rb", "3a", 0, 0, 0], ["Ag", "6c", 0, 0, 0.1913], ["Be", "6c", 0, 0, 0.4332], ["F", "3b", 0, 0, 0.5], ["F", "18f", 0.0099, 0.2836, 0.4169]]}}, "notes_on_the_results": {"notes": ["DFT reaches this structure both by itself and after a learned potential has taken the relaxation's first steps. No distortion of lower symmetry was looked for, except any that an order of spins or orbitals brings, so the crystal may be unstable against one.", "Through its 9 F, Ag shares faces with 3 Ag, edges with 6 Be, and corners with 9 Ag. Through its 4 F, Be shares edges with 6 Ag, and a corner with 1 Be (Be–F–Be 180°). That count leaves out Rb.", "No moments survive from a start with parallel spins.", "The band gap is indirect, from the zone-boundary point k = (0, 0.5, 1) to Γ. The least direct gap lies at Γ. Here k is in the reciprocal axes of the conventional cell."]}, "run_times": {"relaxation_and_ground_state": ["The learned potential PET-MAD, first guess at the structure, which DFT may not use (12 atoms): 14 s on 4 vCPUs (Intel Xeon).", "r²SCAN single point, 3 runs (12 atoms): from 8 s (64 k-points, spin-polarised) to 21 s (256 k-points) on 4 vCPUs (Intel Xeon), summing to 37 s.", "r²SCAN relaxation, 2 runs (12 atoms, 7 steps): 12 s (64 k-points) and 18 s (32 k-points) on 4 vCPUs (Intel Xeon).", "r²SCAN single point with band energies, 2 runs (12 atoms, 64 k-points): 6 s (bands at 8 k-points) and 20 s (bands at 50 k-points) on 4 vCPUs (Intel Xeon).", "Together these used 7.1 vCPU-minutes."]}}